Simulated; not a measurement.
{"formula": "Sr2InGaS5", "space_group": "Cmc2_1", "property": "Bader charges", "method": {"name": "r²SCAN, with Bader's analysis of the density", "program": "our DFT code", "known_error": "In our tests on over 100 crystals, our DFT code's and VASP's mean charges of an element differed by 0.01 e in the median, and by about 0.3 e at most, in perchlorates, where our DFT code's match a calculation with all the electrons."}, "notes": ["Sites are numbered by element in the order of the structure's list, and are given only where an element's atoms differ by 0.05 e or more.", "A Bader charge is not an oxidation state: in a salt it's usually smaller, and in an alloy it also counts how the atoms share the space.", "Our own script averages the atoms' charges, and gives any maximum of the density on a bond between two like atoms of a non-metal or metalloid to those atoms.", "The remaining notes are on the crystal's structure and ground state.", "The gap in r²SCAN is typically 20 to 30% too narrow, by our tests."], "structure": {"cell": {"a": 3.868, "b": 18.013, "c": 12.096}, "sites": [["Sr", "4a", 0, 0.1134, 0], ["Sr", "4a", 0, 0.1227, 0.3698], ["In", "4a", 0, 0.2186, 0.6521], ["Ga", "4a", 0, 0.4399, 0.2379], ["S", "4a", 0, 0.0471, 0.6324], ["S", "4a", 0, 0.2854, 0.0081], ["S", "4a", 0, 0.3171, 0.2971], ["S", "4a", 0, 0.3557, 0.6814], ["S", "4a", 0, 0.4979, 0.4005]], "relaxed_in": "r²SCAN", "starting_structure": "a calculated one from the Alexandria database"}, "values": {"mean_charges_e": {"Sr": 1.56, "In": 1.42, "Ga": 1.3, "S": -1.17}, "charges_of_unlike_sites_e": {"S1": -1.03, "S2": -1.19, "S3": -1.1, "S4": -1.29, "S5": -1.23}, "mean_basin_volumes_Å3": {"Sr": 18.7, "In": 15.7, "Ga": 12.3, "S": 29.1}}, "ground_state": {"method": "r²SCAN", "program": "our DFT code", "energy_above_hull_meV_per_atom": 20, "magnetic_order": "none"}, "run_times": {"this_property": ["Our DFT code, r²SCAN single point with Bader charges (18 atoms, 120 k-points): 51 s on 4 vCPUs (AMD EPYC)."]}}